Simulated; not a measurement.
{"film": "amorphous In–Zn oxide (In:Zn = 2:1)", "defect": "one added H", "method": "Plane-wave PAW DFT in VASP 6.6.1, with the potentials In_d, Ga_d_GW, Zn, O and H, at 450 eV, in a periodic amorphous cell of about 72 metal atoms, made self-consistent at the one k-point (¼, ¼, ¼). Each run begins with a rough one in PBEsol, which in a charged cell gives a BRMIX warning, as it starts from neutral atoms. Every run is a single point at a structure that r²SCAN relaxed in our DFT code, in a cell that a learned potential had quenched. A defect's structure is a minimum from a search about one site. It needn't be the lowest there, nor its charge the stable one. The cell has one defect for about 100 O, and a uniform background cancels any charge. Its O are matched to the perfect film's by the least movement, which also names any vacant site, and a distance from the defect is from the nearest of that site and its H. r²SCAN and LAK are meta-GGAs, and HSE06 is a screened hybrid. A quadrupole coupling, as NMR sees it, is C_Q = eQV_zz/h, where V_zz is the largest principal value in size of the electric field gradient at the nucleus, with the atoms at rest and no spin. η is that tensor's asymmetry, from 0 to 1, and near 1 the sign of C_Q means little. Q is 2.85783 for ²H, −25.58 for ¹⁷O, 772 for ¹¹⁵In, 107 for ⁷¹Ga and 122 for ⁶⁷Zn, in mb (Pyykkö, Mol. Phys. 116, 1328, 2018), the last good to 8%. The cores are frozen, so their polarisation is left out. The atoms described are any H, any hydroxyl's O, the nearest metal to any H on metal and, where electrons are trapped, the nearby metal or pair of metals whose spheres gain most s electrons in r²SCAN. Beside an H, those must also match the metals that hold the electrons in our DFT code. If that leaves no O or no metal, the most changed one is added, which is that within 4 Å whose 1s level the defect moves most, up or down. In, Ga and Zn count as bonded to O within 2.65, 2.35 and 2.5 Å, and to H within 2.45, 2.2 and 2.25, and H to O within 1.3.", "film's_making": "The film is modelled by 8 cubic, periodic and stoichiometric cells of 168 atoms, with no surface and no hydrogen of their own. A learned potential cooled each from a melt, at 30 K/ps from 1,900 to 700 K, at no pressure. Most compositions were cooled more slowly, but those like this one then tend to crystallise. r²SCAN relaxed the cells to zero pressure, though a cube keeps a shear stress of about 1 GPa, and aged them: it put a vacancy (neutral, and +2) or a proton at each O, or a hydride beside each metal atom, relaxed, undid that and relaxed again, and kept any form that was over 0.04 eV lower with no O–O or metal–metal bond. A wider search can still find lower ones. A sputtered or ALD film isn't made so, and its structure may differ.", "known_errors": "Against PySCF's r²SCAN with all electrons in 11 small molecules, the gradients at In, Ga and Zn were on average 10 to 12% too small with the usual potentials, and 2 to 4% with semicore ones, which free the next s and p shells. With either they were about 4% too small at O, and 3% too large at H. In four cells of amorphous InGaZnO₄, semicore potentials raised In's by 10%, Ga's by 9% and Zn's by 4%. No value here is corrected for that. In five defects' cells with the usual potentials, a cutoff of 600 eV or four k-points moved an element's in r²SCAN by under 1% on average. No larger cell was tried, and no second code has repeated a film.", "lab_check": "Against seven measured couplings of Zn, Ga and O in crystalline oxides and hydroxides, r²SCAN's median miss was 20%, which misses our bar of 15%, LAK's 20% and HSE06's 18%. r²SCAN's were 20 to 26% too small at three Ga, 43% at the one Zn, and up to 17% too large at three O. With semicore potentials, which we tried afterwards, its median miss was 18%. We found none at In or H, or in a film.", "series": "Quadrupole couplings: added H atoms in amorphous In–Zn oxide (In:Zn = 2:1)", "cell": {"name": "cell 2, site 156", "atoms_with_no_defect": "In48 Zn24 O96", "side_Å": 13.0, "film's_density_g/cm³": 6.48}, "charge": "+1", "hydrogen_is": "a hydroxyl", "atoms_within_4_Å_of_the_defect_or_described_below,_by_their_numbers_in_this_cell,_xyz_in_Å": "H 168: 0.00 0.00 0.00; O 149: -0.90 0.39 -0.16; O 123: 1.45 -0.52 0.79; Zn 65: -2.03 -0.95 0.91; In 33: -1.11 0.73 -2.33; In 9: 1.74 1.49 1.49; O 95: -0.07 0.88 2.61; Zn 51: -1.22 2.05 1.40; O 143: 1.00 0.11 -2.63; In 11: 0.64 -1.27 2.54; Zn 48: 1.10 2.80 -1.11; O 156: 2.75 1.73 -0.48; O 166: -1.27 -2.17 2.20; O 134: 0.63 3.20 0.84; Zn 69: 3.00 -1.52 0.28; O 112: -2.44 -2.52 -0.19; O 104: -0.51 2.79 -2.13; O 105: -3.15 0.39 1.71; O 158: -2.01 -1.19 -2.76; In 44: 1.39 -2.04 -2.85; O 150: 3.08 -1.58 -1.75; O 92: -2.71 2.81 0.24; In 43: 3.22 0.49 -2.18", "about_this_form": ["The film doesn't go back once this defect is undone, so its changes include a lasting rearrangement."], "nuclei": [{"nucleus": "²H of atom 168", "is": "a hydroxyl's H", "neighbours_(and_how_many_O_each_metal_has)": "nearest O at 0.996 and 1.73 Å; its O has Zn at 2.05 Å (4 O), In at 2.21 Å (6 O), Zn at 2.30 Å (5 O)", "C_Q_MHz": {"r²SCAN": 0.204, "LAK": 0.202, "HSE06": 0.205}, "η": {"r²SCAN": 0.02, "LAK": 0.02, "HSE06": 0.02}}, {"nucleus": "¹⁷O of atom 149", "is": "a hydroxyl's O", "neighbours_(and_how_many_O_each_metal_has)": "Zn at 2.05 Å (4 O), In at 2.21 Å (6 O), Zn at 2.30 Å (5 O); H at 0.996 Å", "from_the_defect_Å": 1.0, "in_the_perfect_film": "Zn at 1.97 Å (4 O), Zn at 1.97 Å (4 O), In at 2.17 Å (6 O), In at 2.30 Å (6 O)", "moved_from_there_Å": 0.7, "in_the_perfect_film_in_r²SCAN": {"C_Q_MHz": 2.42, "η": 0.38}, "C_Q_MHz": {"r²SCAN": -4.35, "LAK": -4.64, "HSE06": -4.4}, "η": {"r²SCAN": 0.54, "LAK": 0.44, "HSE06": 0.58}}, {"nucleus": "⁶⁷Zn of atom 51", "is": "the most changed metal within 4 Å", "neighbours": "O at 2.04, 2.04, 2.06, 2.25 and 2.30 Å; nearest metal In at 3.01 Å", "from_the_defect_Å": 2.76, "in_the_perfect_film": "O at 1.97, 1.97, 2.03 and 2.07 Å; nearest metal In at 2.88 Å", "moved_from_there_Å": 0.26, "in_the_perfect_film_in_r²SCAN": {"C_Q_MHz": -17.6, "η": 0.12}, "C_Q_MHz": {"r²SCAN": 20.1, "LAK": 20.6, "HSE06": 20.3}, "η": {"r²SCAN": 0.93, "LAK": 0.94, "HSE06": 0.98}}], "other_atoms_within_4_Å": {"columns": "the atom (and its neighbours), its distance from the defect in Å, C_Q in MHz in the perfect film in r²SCAN, the same here in r²SCAN, LAK and HSE06, and η here in r²SCAN", "rows": ["O 123 (In2Zn) 1.73 2.63 2.11 1.90 2.30 0.27", "Zn 65 (4 O) 2.42 -27.2 21.1 21.4 21.3 0.94", "In 33 (6 O) 2.68 186 140 141 149 0.41", "In 9 (5 O) 2.73 -138 -130 -128 -142 0.90", "O 95 (In3Zn) 2.75 3.02 2.87 2.71 3.00 0.94", "O 143 (In4) 2.82 -1.81 2.17 2.07 2.24 0.33", "In 11 (5 O, was 6 O) 2.91 278 278 276 292 0.55", "Zn 48 (4 O) 3.20 23.9 24.7 25.2 25.2 0.68", "O 156 (In3Zn) 3.28 2.30 2.60 2.49 2.72 0.84", "O 166 (In3Zn) 3.34 3.32 3.70 3.43 3.91 0.42", "O 134 (In2Zn2) 3.36 -3.60 -3.32 -3.11 -3.59 0.19", "Zn 69 (4 O) 3.37 24.2 20.6 20.9 20.9 0.94", "O 112 (In2Zn2) 3.51 -3.22 3.26 3.10 3.34 0.95", "O 104 (InZn3) 3.55 1.37 1.99 1.90 2.06 0.33", "O 105 (In2Zn, was In3Zn) 3.61 1.90 -2.62 -2.45 -2.75 0.34", "O 158 (In3Zn, was In4) 3.62 1.99 -1.25 -1.21 -1.24 0.81", "In 44 (5 O) 3.77 316 234 230 245 0.46", "O 150 (In3Zn) 3.87 2.76 2.63 2.43 2.85 0.75", "O 92 (In2Zn2, was In2Zn) 3.91 -2.67 1.52 1.50 -1.55 0.99", "In 43 (6 O) 3.92 93 -130 -129 -137 0.58"]}, "run_times": ["r²SCAN ground state, with core levels and field gradients, in VASP, 2 runs (168 to 169 atoms): 684 to 731 s each on 16 vCPUs (AMD EPYC).", "LAK ground state, with core levels and field gradients, in VASP (169 atoms): 1,063 s on 16 vCPUs (Intel Xeon).", "HSE06 ground state, with core levels and field gradients, in VASP (169 atoms): 3,482 s on 16 vCPUs (AMD EPYC)."]}